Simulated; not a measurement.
{"formula": "ScNi", "space_group": "Pm-3m", "property": "electron–phonon coupling and superconductivity", "method": {"name": "Harmonic phonons and their coupling to the electrons by linear response in r²SCAN, without spin–orbit coupling, and then the isotropic Eliashberg equations, with an assumed μ* of 0.13, the conventional value (arXiv:cond-mat/9604124), which we take at the phonons' root mean square energy", "program": "dft", "known_error": "In our tests on 39 superconductors it gave 0.3 to 5.5 times the measured transition temperature, and typically 1.3 times, on 20 its λ was typically 1.5 times the value inferred from experiment, and a few metals that hardly superconduct, or don't, got transitions of up to 12 K."}, "notes": ["The mesh of phonons stands for a supercell 13 Å wide. The electrons' smearing of 0.4 eV, with which the phonons were calculated, can hide a weak charge-density wave. For the sums over the Fermi surface, the phonons and their coupling were interpolated onto a much denser mesh.", "With an eighth of the points on the mesh for the Fermi surface, λ comes out within 1%. The full mesh's density of states is within 3% of the converged one. The phonons' own mesh wasn't refined. At q = (0.5, 0, 0) and q = (0.5, 0.5, 0) in the reciprocal axes of the cell that is given, where a distortion would double the primitive cell, the phonons are merely interpolated, so an instability there could be missed.", "A transition temperature of zero means that none was found down to 0.1 K."], "structure": {"cell": {"a": 3.146}, "sites": [["Sc", "1a", 0, 0, 0], ["Ni", "1b", 0.5, 0.5, 0.5]], "relaxed_in": "r²SCAN", "starting_structure": "a measured one from the Crystallography Open Database"}, "values": {"electron_phonon_coupling_lambda": 0.27, "lambda_by_the_element_that_moves": {"Sc": 0.1, "Ni": 0.17}, "three_lowest_branches_share_of_lambda_percent": 69, "most_strongly_coupled_share_of_the_zone_that_gives_half_of_lambda_percent": 40, "superconducting_temperature_K": 0.0, "superconducting_temperature_at_other_mu_star_K": {"0.10": 0, "0.16": 0}, "superconducting_temperature_anisotropic_K": 0.0, "sommerfeld_coefficient_with_phonon_enhancement_mJ_per_K2_per_mol_of_formula_units": 3.9, "states_of_both_spins_at_fermi_level_per_eV_per_atom": 0.65, "plasma_energy_eV": 6.6, "root_mean_square_fermi_speed_1e6_m_per_s": 0.63, "coupling_weighted_logarithmic_mean_phonon_energy_meV": 15, "coupling_weighted_root_mean_square_phonon_energy_meV": 18, "lambda_times_mean_square_phonon_energy_meV2": 90, "phonon_energy_below_which_half_of_lambda_lies_meV": 14, "highest_phonon_energy_meV": 36}, "ground_state": {"method": "r²SCAN", "program": "dft", "energy_above_hull_meV_per_atom": 0, "magnetic_order": "none"}, "run_times": {"this_property": ["r²SCAN single point (2 atoms, 7×7×7 k-mesh): 4 s on 4 vCPUs (Intel Xeon).", "r²SCAN relaxation, 2 runs (2 atoms, 4 steps): 12 s (2,916 k-points) and 18 s (6,912 k-points) on 4 vCPUs (Intel Xeon).", "r²SCAN DFPT electron–phonon coupling with its ground state, Boltzmann resistivity and Eliashberg equations (2 atoms, 1,458 k-points, 54-point q-mesh, 21,296-point fine k- and q-mesh): 8.8 min on 16 vCPUs (Intel Xeon).", "Together these used 2.4 vCPU-hours."]}}